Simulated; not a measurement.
{"formula": "Fe(CH4O)(C2O4)", "space_group": "Pc", "property": "a calculation that gave no result", "of": {"calculation": "the peeling of one layer"}, "method": {"name": "the peeling of one layer, for the crystal as relaxed in r²SCAN+U+rVV10 (U = 2.5 eV on Fe)", "program": "The DFT code for the ground state"}, "notes": ["The remaining notes are on the crystal's structure and ground state.", "In our tests on oxides, the gap in r²SCAN with a U missed measured ones by 0.5 eV on average, and was about as often too wide as too narrow.", "r²SCAN+U+rVV10 can choose the wrong magnetic order, or give one to a crystal that really has none."], "caution": "Some of these results are doubtful; see the notes after them.", "structure": {"cell": {"a": 9.255, "b": 6.056, "c": 9.282, "beta": 98.91}, "sites": [["Fe", "2a", 0, 0.2462, 0], ["Fe", "2a", 0.2787, 0.255, 0.5441], ["H", "2a", 0.3795, 0.1034, 0.2084], ["H", "2a", 0.5874, 0.2163, 0.1384], ["H", "2a", 0.5636, -0.0119, 0.4986], ["H", "2a", 0.6116, 0.0703, 0.6832], ["H", "2a", 0.7034, 0.4501, 0.8776], ["H", "2a", 0.6483, 0.4284, 0.5352], ["H", "2a", 0.7327, 0.2623, 0.4141], ["H", "2a", 0.8855, 0.3983, 0.6329], ["C", "2a", 0.0531, 0.1056, 0.2996], ["C", "2a", 0.2269, 0.3943, 0.8279], ["C", "2a", 0.3605, 0.4718, 0.2956], ["C", "2a", 0.5496, 0.0492, 0.1102], ["C", "2a", 0.7302, 0.4262, 0.4626], ["C", "2a", 0.922, 0.0324, 0.725], ["O", "2a", 0.1025, 0.0686, 0.4328], ["O", "2a", 0.1025, 0.2429, 0.2203], ["O", "2a", 0.1765, 0.2589, 0.7326], ["O", "2a", 0.177, 0.4323, 0.9456], ["O", "2a", 0.3958, 0.0332, 0.1181], ["O", "2a", 0.4163, 0.4636, 0.6888], ["O", "2a", 0.4003, 0.3052, 0.373], ["O", "2a", 0.8699, 0.0251, 0.0985], ["O", "2a", 0.8794, 0.1956, 0.7917], ["O", "2a", 0.8718, 0.4808, 0.5418]], "relaxed_in": "r²SCAN+U+rVV10 (U = 2.5 eV on Fe)", "starting_structure": "a measured one from the Crystallography Open Database"}, "ground_state": {"method": "r²SCAN+U+rVV10", "program": "dft", "energy_above_hull_meV_per_atom": 160, "magnetic_order": "antiferromagnetic"}, "notes_on_the_results": {"notes": ["Those differ slightly, which adds to the error of any difference between the runs, and can by itself fail a check.", "One of the crystal's layers was to be taken out into vacuum, but its electrons with a U went into other orbitals than they fill in the crystal.", "The remaining notes are on the crystal's structure and ground state.", "The crystal's relaxation moved far from the starting structure.", "Its volume ends 5% smaller than in the measured structure from which it began. The calculation leaves out thermal and zero-point expansion."]}, "run_times": {"this_calculation": ["r²SCAN+U+rVV10 single point, 2 runs (52 atoms, spin-polarised): 47 s (36 k-points) and 58 s (12 k-points, cell with vacuum) on 16 vCPUs (AMD EPYC).", "r²SCAN+U+rVV10 relaxation in a fixed cell (52 atoms, 12 k-points, spin-polarised, cell with vacuum, 19 steps): 5.2 min on 16 vCPUs (AMD EPYC).", "r²SCAN+U+rVV10 relaxation in a fixed cell (52 atoms, 12 k-points, spin-polarised, cell with vacuum, 36 steps): 69 min on 32 vCPUs (AMD EPYC).", "Together these used 39 vCPU-hours."]}}